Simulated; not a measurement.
{"formula": "HfMnRh6", "space_group": "P4/mmm", "property": "orbital make-up of the electronic states", "method": {"name": "r²SCAN, with Löwdin's projections of the states", "program": "our DFT code", "known_error": "In our tests on 61 crystals, our DFT code and VASP agreed within 0.05 eV on a centre and 1 point on a share nine times in ten, but another choice of orbitals often changes a share by 10 to 60% of itself, and typically moves a centre by 0.1 eV, or by 0.3 for an early metal's d and 0.7 for a metal's p."}, "notes": ["Our DFT code projects the states on free atoms' orbitals, made orthogonal by Löwdin's method, and our own script averages over energy, so counts and shares are approximate.", "A shell's centre is the mean energy of the middle 80% of its filled states, over all its element's atoms, and its marks are the means around their 10% and 90% points. Its count includes its share of the bonds, so a formally empty shell has one too.", "Energies are from the Fermi level, and states are counted down to −12 eV, or −17 for Hf 5d. A shell may have gaps between its marks, so its centre is a mean and needn't be a level. Weight in a distant band can pull a mark far out, and the centre too.", "Densities of states are of both spins, and are converged to about 5%, except beside narrow peaks and in dips. Those at the Fermi level are averaged over about 0.1 eV, so beside a steep edge they take in its tail.", "The rest of the states lies in shells that aren't named, such as most elements' outer s, or in no orbital, as between the atoms. Most metals' empty p shells aren't projected on, so their neighbours' counts and shares take in part of that weight.", "These states are calculated without spin–orbit coupling, which would split Hf 5d.", "The remaining notes are on the crystal's structure and ground state.", "r²SCAN can give a metal moments that are too large, or that the real one lacks, and can choose the wrong order."], "values": {"filled_shells": {"Hf 5d": {"electrons_per_atom": 2.9, "centre_eV": -3.02, "lower_mark_eV": -5.1, "upper_mark_eV": -0.7}, "Mn 3d": {"electrons_per_atom": 5.5, "centre_eV": -2.84, "lower_mark_eV": -4.8, "upper_mark_eV": -0.9}, "Rh 4d": {"electrons_per_atom": 8.3, "centre_eV": -2.71, "lower_mark_eV": -4.9, "upper_mark_eV": -0.7}}, "states_at_the_fermi_level_per_eV_per_atom": 0.88, "mean_states_per_eV_per_atom_in_ranges_from_the_fermi_level": {"−1.5 to 0 eV": 1.39, "−0.3 to 0 eV": 0.91, "0 to 0.3 eV": 0.8, "0 to 1.5 eV": 0.64}, "shares_at_the_fermi_level_percent": {"Rh 4d": 75, "Mn 3d": 6, "Hf 5d": 6, "the rest": 13}, "states_at_the_fermi_level_per_eV_per_atom_of_its_element": {"Hf 5d": 0.4, "Mn 3d": 0.46, "Rh 4d": 0.88}}, "structure": {"cell": {"a": 5.475, "c": 3.851}, "sites": [["Hf", "1a", 0, 0, 0], ["Mn", "1c", 0.5, 0.5, 0], ["Rh", "2f", 0, 0.5, 0], ["Rh", "4k", 0.2567, 0.2567, 0.5]], "relaxed_in": "r²SCAN", "starting_structure": "a calculated one from the Alexandria database"}, "ground_state": {"method": "r²SCAN", "program": "our DFT code", "energy_above_hull_meV_per_atom": 19, "magnetic_order": "antiferromagnetic"}, "notes_on_the_results": {"notes": ["Within 1.5 eV of the Fermi level the density of states, per eV and atom and averaged over about 0.1 eV, is highest (1.82) at −1.25 eV. Within 1.5 eV of the Fermi level it is lowest (0.100) at +1.40 eV."]}, "run_times": {"this_property": ["Our DFT code, r²SCAN single point with density of states (16 atoms, 225 k-points, 1,377-point k-mesh for the density of states, spin-polarised): 72 s on 16 vCPUs (Intel Xeon)."]}}